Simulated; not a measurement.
{"material": "amorphous Ga₂Si₂O₇ on InGaAs₂", "family": "amorphous insulators on silicon, germanium and other cubic channels", "design": {"channel": "InGaAs2", "host": "Si", "guest": "Ga", "share": 0.5, "nitrogen": 0}, "what": "one periodic stack of amorphous Ga₂Si₂O₇ and InGaAs₂(001), with two interfaces", "formula": "Ga54In24As40O117Si30", "method": "A stack is periodic, with two abrupt interfaces on InGaAs₂(001), and has no native oxide, interlayer, hydrogen or fixed charge. Both of the channel's faces end in Ga and In. The insulator has just enough extra anions to take the electrons of the faces' cut bonds. The channel is an unstrained, ordered cell of eight atoms, and not a random alloy. The insulator was melted and quenched between the faces by the learned potential PET-MAD, with every mass set to 25 u, under restraints that keep the channel whole, its back bonds free of anions, the anions apart and the film unpolarised. Then r²SCAN relaxed it for up to about eight steps at one k-point, with the channel's inner planes held, and lined up the two sides by the potentials at their atoms. The insulator's edges are medians over 6 cells of the glass alone, which PET-MAD quenched and r²SCAN relaxed. They are from PBE0 with 1/ε∞ of exact exchange, in one snapshot of PET-MAD's zero-point and 300 K vibrations. The channel's edges are HSE06's at r²SCAN's lattice, with the valence edge raised as spin–orbit coupling raises r²SCAN's. The code is our DFT code, but for the channel's lattice and spin–orbit shift and the glass's ε∞, which are VASP's.", "check_against_measurements": {"summary": "This method failed its check, against internal photoemission from one group on 12 channels and photoemission from seven groups on silicon. Between channels, a change in the insulator's conduction edge over the channel's valence edge was 0.68 eV off (root mean square), where 0.5 was allowed and predicting no change gives 0.70. A change of insulator was 0.69 eV off for electrons, against 0.64, and 0.87 for holes, against 0.92. Without silica, both were about twice as far off as predicting no change. Against internal photoemission, the conduction edges of insulators other than silica lay 0.5 eV too low on silicon, on average, and 0.5 eV too high on germanium. Barriers for holes were 0.7 eV too high on average, and Al₂O₃'s and HfO₂'s on silicon 0.9 to 2.3 eV too high. Nine of the alloy channels weren't compared, SiGe among them. The channel's gap, which the barrier for electrons subtracts, is unchecked, as are the density, the permittivity and the bonds.", "properties": {}}, "caveats": ["The potential feels no long-range field, and it sets where the ions near the interface end up, and so the interface's dipole. Melting eight pairs again in r²SCAN moved their mean barriers by up to 0.7 eV, and the standard errors leave that out.", "A stack has a gap if r²SCAN gives it over 0.3 eV at its one k-point. The others are averaged in, and the mean is unsound if they are the majority.", "By our own rule, a cell is partly crystallised if its cations' strongest Bragg peak is over half a perfect crystal's. Glassy ones have 0.15 to 0.4 of it, and some lie between.", "The hybrid's gaps of these glasses can miss those of real films by about 2 eV either way. Silica's is 9.9 eV against a measured 8.9 (Afanas'ev and Stesmans, 2000)."], "this_stack": {"electron_barrier_ev": 1.938, "hole_barrier_ev": 4.379, "r2scan_gap_at_one_k_point_ev": 1.441}, "mean_of_all_stacks": {"electron_barrier_ev": 2.518, "hole_barrier_ev": 3.799, "percent_with_a_gap": 100.0}, "partly_crystallised": false, "strongest_bragg_peak_of_the_cations": 0.19, "mean_atom_of_the_channel_faces": {"bonds_to_insulator_anions": 2.188, "bonds_to_insulator_cations": 0.188, "bonds_along_the_face": 0.0, "share_with_under_four_bonds": 0.125}, "largest_force_left_ev_angstrom": 0.108, "quench_ps": 14.4, "structure_from_learned_potential": {"lattice_angstrom": [[11.782, 0.0, 0.0], [0.0, 11.782, 0.0], [0.0, 0.0, 33.789]], "sites_fractional": [["Ga", 0.9775, 0.9526, 0.4366], ["In", 0.2713, 0.2869, 0.4399], ["Ga", 0.9689, 0.5261, 0.434], ["In", 0.2593, 0.7448, 0.442], ["Ga", 0.4446, 0.9675, 0.4247], ["In", 0.7888, 0.2838, 0.4382], ["Ga", 0.4955, 0.5084, 0.4219], ["In", 0.7229, 0.7284, 0.4312], ["As", 0.107, 0.3881, 0.399], ["As", 0.3773, 0.1391, 0.3918], ["As", 0.1165, 0.8585, 0.3942], ["As", 0.3767, 0.6366, 0.3859], ["As", 0.6189, 0.3654, 0.3921], ["As", 0.8915, 0.1222, 0.3978], ["As", 0.6087, 0.8789, 0.392], ["As", 0.868, 0.6303, 0.3834], ["Ga", 0.0042, 0.2501, 0.3517], ["In", 0.2438, 0.9977, 0.3502], ["Ga", 0.9998, 0.7501, 0.347], ["In", 0.2436, 0.4975, 0.349], ["Ga", 0.5018, 0.2476, 0.3475], ["In", 0.753, 0.0062, 0.3503], ["Ga", 0.5008, 0.7517, 0.3462], ["In", 0.741, 0.4907, 0.3458], ["As", 0.1151, 0.125, 0.3051], ["As", 0.385, 0.375, 0.3051], ["As", 0.1151, 0.625, 0.3051], ["As", 0.385, 0.875, 0.3051], ["As", 0.6151, 0.125, 0.3051], ["As", 0.885, 0.375, 0.3051], ["As", 0.6151, 0.625, 0.3051], ["As", 0.885, 0.875, 0.3051], ["Ga", 0.0, 0.0, 0.2615], ["In", 0.25, 0.25, 0.2615], ["Ga", 0.0, 0.5, 0.2615], ["In", 0.25, 0.75, 0.2615], ["Ga", 0.5, 0.0, 0.2615], ["In", 0.75, 0.25, 0.2615], ["Ga", 0.5, 0.5, 0.2615], ["In", 0.75, 0.75, 0.2615], ["As", 0.1151, 0.375, 0.2179], ["As", 0.385, 0.125, 0.2179], ["As", 0.1151, 0.875, 0.2179], ["As", 0.385, 0.625, 0.2179], ["As", 0.6151, 0.375, 0.2179], ["As", 0.885, 0.125, 0.2179], ["As", 0.6151, 0.875, 0.2179], ["As", 0.885, 0.625, 0.2179], ["Ga", 0.0, 0.25, 0.1743], ["In", 0.25, 0.0, 0.1743], ["Ga", 0.0, 0.75, 0.1743], ["In", 0.25, 0.5, 0.1743], ["Ga", 0.5, 0.25, 0.1743], ["In", 0.75, 0.0, 0.1743], ["Ga", 0.5, 0.75, 0.1743], ["In", 0.75, 0.5, 0.1743], ["As", 0.1151, 0.125, 0.1308], ["As", 0.385, 0.375, 0.1308], ["As", 0.1151, 0.625, 0.1308], ["As", 0.385, 0.875, 0.1308], ["As", 0.6151, 0.125, 0.1308], ["As", 0.885, 0.375, 0.1308], ["As", 0.6151, 0.625, 0.1308], ["As", 0.885, 0.875, 0.1308], ["Ga", 0.0042, 0.9951, 0.0848], ["In", 0.2612, 0.2377, 0.0855], ["Ga", 0.0065, 0.4944, 0.0901], ["In", 0.2475, 0.7527, 0.0836], ["Ga", 0.5041, 0.0001, 0.085], ["In", 0.7483, 0.2478, 0.0871], ["Ga", 0.5055, 0.4986, 0.0886], ["In", 0.748, 0.7533, 0.087], ["As", 0.119, 0.37, 0.0466], ["As", 0.3969, 0.1191, 0.0366], ["As", 0.1128, 0.8762, 0.0382], ["As", 0.3869, 0.6122, 0.0471], ["As", 0.6269, 0.3843, 0.0434], ["As", 0.8697, 0.1119, 0.043], ["As", 0.6237, 0.8766, 0.0394], ["As", 0.8881, 0.6165, 0.0474], ["Ga", 0.9929, 0.2436, 0.0091], ["In", 0.2663, 0.9836, 0.9895], ["Ga", 0.0345, 0.6699, 0.0007], ["In", 0.2594, 0.4785, 0.0], ["Ga", 0.5012, 0.2774, 0.9993], ["In", 0.76, 0.9847, 0.9879], ["Ga", 0.4903, 0.7521, 0.0052], ["In", 0.7921, 0.4791, 0.9978], ["O", 0.1536, 0.2606, 0.8429], ["O", 0.2574, 0.1555, 0.4776], ["Ga", 0.6485, 0.9893, 0.7814], ["Ga", 0.7841, 0.5072, 0.5058], ["O", 0.4571, 0.1252, 0.6072], ["Si", 0.2919, 0.9559, 0.8388], ["Si", 0.5606, 0.63, 0.501], ["O", 0.8433, 0.1541, 0.5415], ["Si", 0.7916, 0.1806, 0.7443], ["Ga", 0.9219, 0.6695, 0.5781], ["O", 0.5749, 0.7649, 0.5117], ["Si", 0.6383, 0.3849, 0.9242], ["O", 0.9021, 0.584, 0.7641], ["O", 0.0356, 0.2944, 0.6633], ["O", 0.5574, 0.0943, 0.8023], ["O", 0.0285, 0.372, 0.796], ["O", 0.3137, 0.932, 0.6876], ["O", 0.395, 0.6038, 0.8622], ["O", 0.5819, 0.6174, 0.452], ["O", 0.8342, 0.4457, 0.8326], ["O", 0.4133, 0.5276, 0.6538], ["O", 0.1331, 0.5782, 0.7608], ["O", 0.2327, 0.8468, 0.6037], ["Ga", 0.4331, 0.7479, 0.8742], ["Ga", 0.1143, 0.4985, 0.8106], ["O", 0.7494, 0.0902, 0.8691], ["O", 0.8898, 0.2002, 0.7114], ["O", 0.362, 0.8249, 0.9822], ["Si", 0.5298, 0.2012, 0.8292], ["Ga", 0.6951, 0.8356, 0.7065], ["O", 0.0095, 0.6454, 0.4672], ["O", 0.1796, 0.5303, 0.6718], ["Ga", 0.3936, 0.426, 0.9257], ["O", 0.7035, 0.4971, 0.9431], ["Si", 0.7399, 0.2406, 0.5292], ["O", 0.0234, 0.5725, 0.8436], ["O", 0.2883, 0.0439, 0.57], ["O", 0.2959, 0.4262, 0.5248], ["O", 0.6684, 0.1601, 0.726], ["O", 0.3198, 0.0766, 0.859], ["O", 0.5584, 0.6424, 0.6049], ["Si", 0.0366, 0.2479, 0.8205], ["O", 0.8526, 0.8546, 0.6882], ["O", 0.6394, 0.538, 0.5218], ["Si", 0.7113, 0.3633, 0.6441], ["O", 0.6102, 0.9144, 0.738], ["Si", 0.5704, 0.2337, 0.703], ["Ga", 0.0156, 0.5588, 0.7236], ["O", 0.2561, 0.1422, 0.6422], ["Si", 0.3237, 0.148, 0.5991], ["Si", 0.7934, 0.9679, 0.8547], ["O", 0.2957, 0.1333, 0.9456], ["Ga", 0.8466, 0.7, 0.6718], ["O", 0.6238, 0.4673, 0.6383], ["O", 0.1834, 0.655, 0.9915], ["O", 0.3245, 0.3085, 0.8952], ["O", 0.3848, 0.3592, 0.9763], ["O", 0.1777, 0.8999, 0.8595], ["Si", 0.3135, 0.4081, 0.5726], ["O", 0.2669, 0.4624, 0.8209], ["O", 0.4002, 0.8697, 0.8445], ["Ga", 0.9459, 0.0185, 0.7876], ["Ga", 0.8763, 0.4219, 0.7768], ["O", 0.8497, 0.4448, 0.4582], ["O", 0.5949, 0.7212, 0.8822], ["O", 0.332, 0.5807, 0.7231], ["O", 0.8022, 0.3655, 0.5331], ["O", 0.631, 0.261, 0.6598], ["O", 0.2753, 0.764, 0.9077], ["O", 0.0116, 0.8929, 0.5928], ["O", 0.6006, 0.2819, 0.9545], ["Ga", 0.1226, 0.1186, 0.4958], ["O", 0.1201, 0.3718, 0.944], ["O", 0.7224, 0.302, 0.8968], ["O", 0.7155, 0.4889, 0.7631], ["O", 0.6477, 0.0489, 0.9489], ["O", 0.3139, 0.6624, 0.7941], ["O", 0.3857, 0.4337, 0.4555], ["O", 0.2135, 0.7703, 0.7313], ["O", 0.3114, 0.5458, 0.9434], ["Ga", 0.1106, 0.1601, 0.6693], ["Si", 0.652, 0.7389, 0.6161], ["Si", 0.2427, 0.8187, 0.6868], ["O", 0.2621, 0.9788, 0.7922], ["O", 0.2034, 0.1303, 0.7164], ["O", 0.0148, 0.047, 0.6608], ["O", 0.7946, 0.6641, 0.4852], ["O", 0.9191, 0.9671, 0.8355], ["Si", 0.3757, 0.558, 0.8185], ["Ga", 0.2984, 0.6982, 0.9566], ["O", 0.8825, 0.8372, 0.4561], ["O", 0.1564, 0.9345, 0.9392], ["Si", 0.928, 0.3215, 0.6912], ["O", 0.9378, 0.4469, 0.9009], ["O", 0.7828, 0.7309, 0.9533], ["Si", 0.765, 0.6189, 0.762], ["O", 0.8062, 0.0568, 0.7664], ["O", 0.0374, 0.9863, 0.4851], ["O", 0.4636, 0.1531, 0.6963], ["O", 0.3013, 0.2707, 0.5793], ["Ga", 0.7815, 0.295, 0.8444], ["O", 0.9683, 0.409, 0.726], ["O", 0.1107, 0.8349, 0.6658], ["O", 0.0603, 0.0961, 0.5497], ["O", 0.429, 0.6002, 0.5082], ["Si", 0.9167, 0.7307, 0.486], ["O", 0.4813, 0.5052, 0.7964], ["Si", 0.307, 0.5827, 0.6758], ["Ga", 0.9868, 0.935, 0.6937], ["Ga", 0.0283, 0.0349, 0.9419], ["O", 0.8797, 0.5399, 0.5504], ["O", 0.0379, 0.7746, 0.9072], ["Ga", 0.2944, 0.3136, 0.8414], ["O", 0.7002, 0.2243, 0.4843], ["O", 0.5253, 0.1714, 0.8785], ["O", 0.1915, 0.8829, 0.5296], ["O", 0.6339, 0.2259, 0.5586], ["O", 0.3025, 0.7165, 0.6628], ["O", 0.9784, 0.6317, 0.6796], ["Ga", 0.3762, 0.1526, 0.9004], ["Si", 0.2516, 0.6527, 0.7524], ["O", 0.5307, 0.4358, 0.9014], ["O", 0.8233, 0.6369, 0.8743], ["O", 0.4083, 0.8501, 0.5571], ["O", 0.4155, 0.2638, 0.8147], ["Si", 0.3308, 0.5175, 0.4915], ["O", 0.7024, 0.9083, 0.8237], ["O", 0.9196, 0.2263, 0.8423], ["Si", 0.9054, 0.531, 0.8639], ["O", 0.5452, 0.343, 0.7301], ["Ga", 0.584, 0.4061, 0.7771], ["O", 0.6378, 0.7883, 0.6596], ["O", 0.2343, 0.5967, 0.473], ["O", 0.051, 0.1403, 0.7881], ["Si", 0.509, 0.5194, 0.6196], ["Ga", 0.1014, 0.5272, 0.6247], ["O", 0.0628, 0.6859, 0.6053], ["Si", 0.2838, 0.906, 0.5636], ["Ga", 0.6563, 0.6644, 0.9323], ["Ga", 0.1643, 0.0508, 0.7612], ["O", 0.9128, 0.3501, 0.9735], ["O", 0.6311, 0.8337, 0.5823], ["O", 0.7466, 0.6804, 0.718], ["O", 0.9858, 0.3136, 0.5685], ["O", 0.7938, 0.857, 0.8838], ["O", 0.0136, 0.2333, 0.4948], ["O", 0.5662, 0.9884, 0.5335], ["O", 0.8052, 0.2817, 0.7758], ["O", 0.4432, 0.4496, 0.5847], ["O", 0.0341, 0.9571, 0.7463], ["Si", 0.1036, 0.8182, 0.6158], ["O", 0.8116, 0.3834, 0.6769], ["O", 0.7949, 0.6983, 0.6166], ["Ga", 0.8901, 0.8012, 0.923], ["O", 0.9573, 0.4902, 0.6124], ["O", 0.5237, 0.6791, 0.9587], ["O", 0.3648, 0.8783, 0.4553], ["O", 0.6286, 0.302, 0.8213], ["Ga", 0.0429, 0.9284, 0.5399], ["O", 0.0587, 0.14, 0.9049], ["Ga", 0.7222, 0.742, 0.8488], ["Ga", 0.1585, 0.2187, 0.9357], ["Ga", 0.5527, 0.1045, 0.5671], ["Si", 0.889, 0.4115, 0.5781], ["Si", 0.9956, 0.4323, 0.9444], ["Si", 0.1575, 0.8416, 0.9025], ["Si", 0.5422, 0.8577, 0.5458], ["Ga", 0.6623, 0.1496, 0.9106], ["O", 0.7851, 0.3542, 0.6042], ["O", 0.7219, 0.6973, 0.7967], ["O", 0.9053, 0.9432, 0.9516], ["O", 0.9466, 0.7733, 0.5314], ["O", 0.9846, 0.5559, 0.9651], ["O", 0.2177, 0.4801, 0.594], ["Ga", 0.3346, 0.0836, 0.6886], ["O", 0.0855, 0.1423, 0.9814], ["Si", 0.9725, 0.2036, 0.54]]}, "structure_after_r2scan": {"lattice_angstrom": [[11.782, 0.0, 0.0], [0.0, 11.782, 0.0], [0.0, 0.0, 33.789]], "sites_fractional": [["Ga", 0.9782, 0.949, 0.4339], ["In", 0.2718, 0.2855, 0.4392], ["Ga", 0.9712, 0.527, 0.4343], ["In", 0.2608, 0.7421, 0.4424], ["Ga", 0.4446, 0.9659, 0.4262], ["In", 0.8285, 0.2697, 0.4498], ["Ga", 0.5003, 0.5011, 0.4223], ["In", 0.7204, 0.7251, 0.4299], ["As", 0.1074, 0.3885, 0.3989], ["As", 0.3797, 0.1381, 0.3929], ["As", 0.1186, 0.8535, 0.3937], ["As", 0.3811, 0.6337, 0.3873], ["As", 0.6265, 0.3553, 0.3972], ["As", 0.8965, 0.1202, 0.3974], ["As", 0.6063, 0.8779, 0.3923], ["As", 0.8663, 0.6261, 0.3832], ["Ga", 0.0048, 0.2518, 0.3508], ["In", 0.2445, 0.9981, 0.3506], ["Ga", 0.9982, 0.7477, 0.3469], ["In", 0.2457, 0.499, 0.3491], ["Ga", 0.507, 0.253, 0.3491], ["In", 0.7512, 0.0056, 0.3506], ["Ga", 0.4999, 0.7505, 0.3461], ["In", 0.7346, 0.4833, 0.3474], ["As", 0.1151, 0.125, 0.3051], ["As", 0.385, 0.375, 0.3051], ["As", 0.1151, 0.625, 0.3051], ["As", 0.385, 0.875, 0.3051], ["As", 0.6151, 0.125, 0.3051], ["As", 0.885, 0.375, 0.3051], ["As", 0.6151, 0.625, 0.3051], ["As", 0.885, 0.875, 0.3051], ["Ga", 0.0, 0.0, 0.2615], ["In", 0.25, 0.25, 0.2615], ["Ga", 0.0, 0.5, 0.2615], ["In", 0.25, 0.75, 0.2615], ["Ga", 0.5, 0.0, 0.2615], ["In", 0.75, 0.25, 0.2615], ["Ga", 0.5, 0.5, 0.2615], ["In", 0.75, 0.75, 0.2615], ["As", 0.1151, 0.375, 0.2179], ["As", 0.385, 0.125, 0.2179], ["As", 0.1151, 0.875, 0.2179], ["As", 0.385, 0.625, 0.2179], ["As", 0.6151, 0.375, 0.2179], ["As", 0.885, 0.125, 0.2179], ["As", 0.6151, 0.875, 0.2179], ["As", 0.885, 0.625, 0.2179], ["Ga", 0.0, 0.25, 0.1743], ["In", 0.25, 0.0, 0.1743], ["Ga", 0.0, 0.75, 0.1743], ["In", 0.25, 0.5, 0.1743], ["Ga", 0.5, 0.25, 0.1743], ["In", 0.75, 0.0, 0.1743], ["Ga", 0.5, 0.75, 0.1743], ["In", 0.75, 0.5, 0.1743], ["As", 0.1151, 0.125, 0.1308], ["As", 0.385, 0.375, 0.1308], ["As", 0.1151, 0.625, 0.1308], ["As", 0.385, 0.875, 0.1308], ["As", 0.6151, 0.125, 0.1308], ["As", 0.885, 0.375, 0.1308], ["As", 0.6151, 0.625, 0.1308], ["As", 0.885, 0.875, 0.1308], ["Ga", 0.0023, 0.997, 0.085], ["In", 0.2586, 0.2399, 0.0856], ["Ga", 0.0033, 0.497, 0.0898], ["In", 0.2429, 0.7566, 0.0847], ["Ga", 0.5023, 0.0019, 0.0854], ["In", 0.7451, 0.2514, 0.0875], ["Ga", 0.5033, 0.5006, 0.089], ["In", 0.7469, 0.7541, 0.0872], ["As", 0.1167, 0.3731, 0.0468], ["As", 0.3939, 0.1208, 0.0372], ["As", 0.1082, 0.877, 0.038], ["As", 0.384, 0.6178, 0.0489], ["As", 0.6228, 0.3874, 0.0438], ["As", 0.8678, 0.1154, 0.0442], ["As", 0.6213, 0.8794, 0.0405], ["As", 0.8852, 0.6186, 0.0474], ["Ga", 0.9892, 0.2476, 0.0099], ["In", 0.2629, 0.9856, 0.9908], ["Ga", 0.0306, 0.6746, 0.0008], ["In", 0.2574, 0.4861, 0.0022], ["Ga", 0.4946, 0.2803, 0.0008], ["In", 0.7559, 0.9908, 0.9902], ["Ga", 0.4869, 0.7557, 0.0068], ["In", 0.7856, 0.4817, 0.9986], ["O", 0.1388, 0.267, 0.8453], ["O", 0.2294, 0.1763, 0.4828], ["Ga", 0.6353, 0.9903, 0.783], ["Ga", 0.7842, 0.5101, 0.5069], ["O", 0.4425, 0.1168, 0.608], ["Si", 0.2807, 0.9586, 0.8393], ["Si", 0.5587, 0.631, 0.5018], ["O", 0.8122, 0.1549, 0.5484], ["Si", 0.7795, 0.1811, 0.746], ["Ga", 0.9147, 0.6781, 0.575], ["O", 0.5661, 0.7668, 0.5133], ["Si", 0.6291, 0.3863, 0.9251], ["O", 0.8831, 0.5872, 0.7684], ["O", 0.0252, 0.2975, 0.6669], ["O", 0.5449, 0.0964, 0.8032], ["O", 0.0127, 0.372, 0.7972], ["O", 0.2893, 0.9367, 0.6923], ["O", 0.3859, 0.6072, 0.8615], ["O", 0.5819, 0.6155, 0.4534], ["O", 0.8195, 0.4453, 0.8344], ["O", 0.4036, 0.5362, 0.6552], ["O", 0.1126, 0.5775, 0.7615], ["O", 0.2209, 0.8449, 0.6051], ["Ga", 0.4206, 0.7512, 0.8746], ["Ga", 0.0982, 0.4984, 0.8117], ["O", 0.7368, 0.0908, 0.8697], ["O", 0.8825, 0.2014, 0.715], ["O", 0.3608, 0.8283, 0.9825], ["Si", 0.5162, 0.2023, 0.8305], ["Ga", 0.6857, 0.8357, 0.7097], ["O", 0.0117, 0.6487, 0.4671], ["O", 0.1671, 0.5373, 0.67], ["Ga", 0.3848, 0.4279, 0.9271], ["O", 0.6952, 0.4974, 0.944], ["Si", 0.7179, 0.247, 0.5312], ["O", 0.008, 0.5729, 0.8447], ["O", 0.2681, 0.0425, 0.5717], ["O", 0.294, 0.4235, 0.5251], ["O", 0.6592, 0.1601, 0.7259], ["O", 0.3078, 0.0789, 0.86], ["O", 0.5515, 0.6403, 0.6051], ["Si", 0.0232, 0.2493, 0.8223], ["O", 0.8398, 0.8585, 0.6903], ["O", 0.6422, 0.5473, 0.5247], ["Si", 0.6964, 0.3613, 0.6455], ["O", 0.5966, 0.9151, 0.7394], ["Si", 0.5578, 0.2309, 0.7039], ["Ga", 0.9882, 0.5677, 0.726], ["O", 0.2441, 0.1439, 0.6435], ["Si", 0.3101, 0.1458, 0.5999], ["Si", 0.7818, 0.9684, 0.8557], ["O", 0.289, 0.1352, 0.9469], ["Ga", 0.8222, 0.7063, 0.6705], ["O", 0.6105, 0.4674, 0.6416], ["O", 0.1806, 0.6602, 0.9931], ["O", 0.3145, 0.3107, 0.8966], ["O", 0.3787, 0.3634, 0.9781], ["O", 0.168, 0.9013, 0.8604], ["Si", 0.3053, 0.4059, 0.5727], ["O", 0.2509, 0.4651, 0.8229], ["O", 0.3892, 0.873, 0.8446], ["Ga", 0.9344, 0.0207, 0.7888], ["Ga", 0.8595, 0.4227, 0.7788], ["O", 0.8601, 0.4437, 0.4624], ["O", 0.5812, 0.7268, 0.8853], ["O", 0.3128, 0.5795, 0.7239], ["O", 0.788, 0.3681, 0.5355], ["O", 0.6137, 0.259, 0.6601], ["O", 0.2691, 0.7668, 0.9085], ["O", 0.9992, 0.8885, 0.5928], ["O", 0.5919, 0.2834, 0.9554], ["Ga", 0.0958, 0.1233, 0.4945], ["O", 0.1116, 0.3716, 0.9434], ["O", 0.7117, 0.3027, 0.8974], ["O", 0.6986, 0.489, 0.7652], ["O", 0.6437, 0.0519, 0.9506], ["O", 0.2945, 0.6625, 0.7944], ["O", 0.3864, 0.4302, 0.4562], ["O", 0.1919, 0.7686, 0.7323], ["O", 0.3058, 0.5498, 0.9443], ["Ga", 0.0991, 0.1634, 0.6712], ["Si", 0.6471, 0.7356, 0.6143], ["Si", 0.2247, 0.8202, 0.6887], ["O", 0.2497, 0.9826, 0.7929], ["O", 0.1911, 0.138, 0.7181], ["O", 0.0061, 0.0486, 0.6618], ["O", 0.7953, 0.6638, 0.4851], ["O", 0.9072, 0.9666, 0.8362], ["Si", 0.3596, 0.5599, 0.8185], ["Ga", 0.2943, 0.7018, 0.9577], ["O", 0.8797, 0.8373, 0.4542], ["O", 0.1511, 0.9345, 0.9406], ["Si", 0.9149, 0.3229, 0.6935], ["O", 0.9245, 0.4493, 0.9026], ["O", 0.7781, 0.7297, 0.9546], ["Si", 0.7456, 0.6201, 0.7654], ["O", 0.7929, 0.0576, 0.7684], ["O", 0.0304, 0.9838, 0.4842], ["O", 0.4529, 0.1466, 0.6985], ["O", 0.2934, 0.2689, 0.5803], ["Ga", 0.7678, 0.2942, 0.8451], ["O", 0.9478, 0.4155, 0.7277], ["O", 0.0953, 0.8331, 0.6661], ["O", 0.0353, 0.0927, 0.5489], ["O", 0.4291, 0.5949, 0.5096], ["Si", 0.9154, 0.7324, 0.4837], ["O", 0.4625, 0.5037, 0.7958], ["Si", 0.2937, 0.5872, 0.6762], ["Ga", 0.9742, 0.9367, 0.6943], ["Ga", 0.0232, 0.0351, 0.9433], ["O", 0.8799, 0.5384, 0.5526], ["O", 0.0298, 0.7776, 0.9086], ["Ga", 0.2807, 0.3164, 0.843], ["O", 0.6955, 0.2282, 0.4851], ["O", 0.5146, 0.1714, 0.8796], ["O", 0.18, 0.8771, 0.5308], ["O", 0.6035, 0.237, 0.557], ["O", 0.2934, 0.7229, 0.6655], ["O", 0.9524, 0.6364, 0.6813], ["Ga", 0.3661, 0.1545, 0.9012], ["Si", 0.2312, 0.6507, 0.7528], ["O", 0.5212, 0.4373, 0.9025], ["O", 0.8069, 0.6362, 0.8758], ["O", 0.3974, 0.8539, 0.5587], ["O", 0.401, 0.2639, 0.8165], ["Si", 0.3313, 0.514, 0.4915], ["O", 0.6898, 0.9087, 0.8251], ["O", 0.9062, 0.226, 0.8439], ["Si", 0.8907, 0.5315, 0.8654], ["O", 0.5313, 0.3387, 0.7315], ["Ga", 0.5676, 0.4049, 0.7782], ["O", 0.6521, 0.7707, 0.6606], ["O", 0.2347, 0.5943, 0.4739], ["O", 0.0401, 0.1415, 0.7903], ["Si", 0.4984, 0.52, 0.621], ["Ga", 0.0899, 0.5228, 0.6234], ["O", 0.0507, 0.6823, 0.6054], ["Si", 0.2707, 0.9046, 0.5647], ["Ga", 0.65, 0.6648, 0.9338], ["Ga", 0.1518, 0.054, 0.7618], ["O", 0.9072, 0.3543, 0.9752], ["O", 0.6158, 0.8376, 0.5847], ["O", 0.7324, 0.6851, 0.7225], ["O", 0.9698, 0.3068, 0.5692], ["O", 0.7834, 0.8591, 0.8856], ["O", 0.967, 0.2222, 0.4948], ["O", 0.557, 0.9904, 0.5344], ["O", 0.789, 0.2816, 0.778], ["O", 0.4329, 0.4475, 0.5872], ["O", 0.0217, 0.9612, 0.7469], ["Si", 0.0912, 0.815, 0.6161], ["O", 0.7945, 0.3759, 0.6791], ["O", 0.7889, 0.7001, 0.6121], ["Ga", 0.8824, 0.8055, 0.9246], ["O", 0.9474, 0.4748, 0.6167], ["O", 0.5227, 0.6731, 0.9631], ["O", 0.3623, 0.879, 0.4568], ["O", 0.6135, 0.3037, 0.8228], ["Ga", 0.0318, 0.924, 0.5389], ["O", 0.0526, 0.1376, 0.9053], ["Ga", 0.7071, 0.7438, 0.8515], ["Ga", 0.1505, 0.2199, 0.9358], ["Ga", 0.5357, 0.1078, 0.5667], ["Si", 0.8779, 0.4093, 0.5804], ["Si", 0.9889, 0.4349, 0.945], ["Si", 0.1499, 0.8434, 0.9034], ["Si", 0.531, 0.8598, 0.5466], ["Ga", 0.6523, 0.1515, 0.9118], ["O", 0.7698, 0.3533, 0.6057], ["O", 0.6982, 0.6949, 0.8003], ["O", 0.8993, 0.9455, 0.9535], ["O", 0.9413, 0.7768, 0.5298], ["O", 0.9845, 0.5585, 0.9657], ["O", 0.2066, 0.4763, 0.5931], ["Ga", 0.32, 0.0865, 0.6899], ["O", 0.0788, 0.1446, 0.9819], ["Si", 0.9425, 0.1959, 0.5426]]}, "definitions": "The barrier for holes is the channel's valence edge less the insulator's, and that for electrons is the insulator's conduction edge less the channel's. By our own rule, the glass's valence edge passes over one filled level for every 20 anions, which in oxides usually puts it 0.2 to 0.7 eV under the highest, and with nitrogen can put it further. Its conduction edge passes over up to as many empty levels that are spread over fewer than ten atoms.", "run_times": ["r²SCAN and HSE06 on the channel's crystal in our DFT code (8 atoms): 279 s on 16 vCPUs (AMD EPYC).", "melt, quench and vibrations of the glass with PET-MAD, 6 runs (121 atoms): 2,472 to 2,570 s each on 4 vCPUs (AMD EPYC).", "r²SCAN relaxation of the glass in our DFT code, 6 runs (121 atoms): 271 to 536 s each on 16 vCPUs (AMD EPYC, Intel Xeon).", "levels of the glass in our DFT code, once with HSE06 and twice with dielectric-dependent PBE0, 6 runs (121 atoms): 306 to 722 s each on 16 vCPUs (AMD EPYC).", "melt and quench of the insulator on the channel with PET-MAD, 10 runs (265 atoms): 557 to 1,673 s each on 16 vCPUs (AMD EPYC, Intel Xeon).", "r²SCAN relaxation of the stack in our DFT code, 10 runs (265 atoms): 270 to 821 s each on 16 vCPUs (AMD EPYC, Intel Xeon)."]}